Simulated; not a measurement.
{"formula": "Hf4NiAs", "space_group": "I422", "property": "electric field gradients and quadrupole couplings", "method": {"name": "r²SCAN", "program": "our DFT code", "known_error": "In our tests on 74 crystals, 83 quadrupole couplings of various elements lay typically 10% from the measured ones, and within 25% four times in five, though small ones can be far off."}, "notes": ["The gradients are for atoms at rest. Vzz is the tensor's principal value of largest size. A coupling is the size of eQVzz/h, for the isotope's tabulated quadrupole moment Q (Stone, IAEA, INDC(NDS)-0833, 2021).", "Spin–orbit coupling is left out, which can move the gradients at and beside Hf. In our tests it moved some heavy elements' by next to nothing, and Bi's in Bi₂Se₃ by over half.", "The gradient at Ni is less sure than the known error says. In our repeats of gradients over 0.3 × 10²¹ V/m² that passed our other checks, our DFT code's and VASP's sizes differed by over a quarter at 17 of 48 sites of Ni and 12 of 44 of Ir, against 4% of all others."], "caution": "Some of these results are doubtful; see the notes after them.", "structure": {"cell": {"a": 6.431, "c": 5.341}, "sites": [["Hf", "8j", 0.1597, 0.6597, 0.25], ["Ni", "2a", 0, 0, 0], ["As", "2b", 0, 0, 0.5]], "relaxed_in": "r²SCAN", "starting_structure": "a calculated one from the Alexandria database"}, "values": {"sites": {"Hf": {"Vzz_1e21_V_per_m2": -10.0, "asymmetry": 0.31, "isotope": "177Hf", "quadrupole_coupling_size_MHz": 818, "highest_NQR_line_MHz": 174}, "Ni": {"Vzz_1e21_V_per_m2": -1.16, "asymmetry": 0.0, "isotope": "61Ni", "quadrupole_coupling_size_MHz": 4.56, "highest_NQR_line_MHz": 2.28}, "As": {"Vzz_1e21_V_per_m2": 9.37, "asymmetry": 0.0, "Vzz_axis": "along c (towards a neighbouring Ni)", "isotope": "75As", "quadrupole_coupling_size_MHz": 70.4, "highest_NQR_line_MHz": 35.2}}}, "ground_state": {"method": "r²SCAN", "program": "our DFT code", "energy_above_hull_meV_per_atom": 31, "magnetic_order": "none"}, "notes_on_the_results": {"notes": ["By Löwdin's projections, As's p orbital along the axis of Vzz holds 1.23 electrons, and the two across it 1.28 each on average. These counts move charge from anions to cations, so they compare only between sites with like neighbours, and to about 0.03 electron. In our tests an imbalance of under 0.2 electron followed the gradient poorly.", "At Hf and Ni, a coarser mesh of k-points may change the gradient by up to a quarter, or by 0.04 × 10²¹ V/m² where it is small."]}, "run_times": {"this_property": ["Our DFT code, r²SCAN single point with electric field gradients (6 atoms, 16×16×16 k-mesh): 30 s on 16 vCPUs (AMD EPYC).", "Our DFT code, r²SCAN single point with electric field gradients (6 atoms, 12×12×12 k-mesh): 47 s on 4 vCPUs (AMD EPYC).", "Our DFT code, r²SCAN single point (6 atoms, 768 k-points): 40 s on 4 vCPUs (AMD EPYC).", "Together these used 14 vCPU-minutes."]}}